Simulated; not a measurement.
{"formula": "Ni5(TeO3)4Cl2", "space_group": "C2/c", "property": "effective masses", "method": {"name": "r²SCAN+U+rVV10 without spin–orbit coupling or phonons, as the bare bands' conductivity masses, averaged over each edge's carriers at 300 K", "program": "The DFT code and BoltzTraP2 26.3.1"}, "notes": ["The layers lie in the bc plane.", "A carrier's mass is the harmonic mean over directions.", "The distance to the next band is the least at one k-point, among the states within 0.1 eV of the edge.", "The moments are held in their order, which a real crystal may have lost at 300 K. Another order, even of nearly the same energy, can halve or double a heavy mass.", "Values are capped at 50 mₑ. A heavier mass is only rough, and the interpolation's noise can make it far too light.", "These masses can depend strongly on the U, and with the same U two codes differed by a quarter in one of our tests. Real carriers in such a crystal may hop as small polarons, which are left out.", "Coordinates of k are in the reciprocal axes of the conventional cell.", "The remaining notes are on the crystal's structure and ground state.", "In our tests on oxides of divalent Mn or Ni, the gap in r²SCAN with a U was mostly too narrow, by up to 1.8 eV.", "r²SCAN+U+rVV10 can choose the wrong magnetic order, or give one to a crystal that really has none."], "caution": "Some of these results are doubtful; see the notes after them.", "values": {"electron_mass_mₑ": 18, "electron_masses_by_direction_mₑ": {"along b": 6.7, "at 4° from [10−1]": "over 50", "at 16° from [101]": "over 50"}, "electron_mass_within_layers_mₑ": 13, "electron_density_of_states_mass_mₑ": 8.2, "effective_density_of_conduction_states_at_300_K_per_cm3": 5.9e+20, "conduction_bottom_at": "zone-boundary point k = (0, 0, 0.5)", "distance_to_the_next_conduction_band_of_its_spin_eV": 0.11, "hole_mass_mₑ": 8.9, "hole_masses_by_direction_mₑ": {"along b": 3.4, "at 2° from the normal to the ab plane": 24, "at 2° from a": "over 50"}, "hole_mass_within_layers_mₑ": 6.2, "hole_density_of_states_mass_mₑ": 9.0, "effective_density_of_valence_states_at_300_K_per_cm3": 6.7e+20, "valence_top_at": "Γ", "distance_to_the_next_valence_band_of_its_spin_eV": 0.0}, "structure": {"cell": {"a": 19.303, "b": 5.229, "c": 16.206, "beta": 124.87}, "sites": [["Ni", "4e", 0, 0.2402, 0.25], ["Ni", "8f", 0.0087, 0.2196, 0.6211], ["Ni", "8f", 0.0909, 0.2139, 0.4723], ["Te", "8f", 0.1279, 0.3202, 0.1384], ["Te", "8f", 0.1501, 0.2908, 0.8793], ["Cl", "8f", 0.2394, 0.3047, 0.5949], ["O", "8f", 0.0414, 0.1661, 0.144], ["O", "8f", 0.0655, 0.4908, 0.3688], ["O", "8f", 0.0713, 0.3786, 0.5689], ["O", "8f", 0.0776, 0.0132, 0.8544], ["O", "8f", 0.0977, 0.1481, 0.0196], ["O", "8f", 0.117, 0.3382, 0.749]], "relaxed_in": "r²SCAN+U+rVV10 (U = 2.4 eV on Ni)", "starting_structure": "a measured one from the Crystallography Open Database"}, "ground_state": {"method": "r²SCAN+U+rVV10", "program": "dft", "energy_above_hull_meV_per_atom": 11, "magnetic_order": "antiferromagnetic"}, "notes_on_the_results": {"notes": ["The conduction band comes within 0.02 eV of its bottom at the zone-boundary point k = (1, 0, −0.5) too.", "Electrons, whose edge lies at the zone-boundary point k = (0, 0, 0.5): 6.65 mₑ along b, 110 at 4° from [10−1] and 200 at 16° from [101], with a harmonic mean of 18.2. Within the layers the mass runs from 6.65 mₑ along b to 130 along c, with a harmonic mean of 12.6, or 11.7 with the heavier counted as 50. Their band comes within 0.02 eV of that edge at the zone-boundary point k = (1, 0, −0.5), where the gap counts as direct. Their density-of-states mass, with all bands and valleys, is 8.20 mₑ. At the edge's own wavevector, the next band of its spin lies 0.27 eV higher. Among the states within 0.1 eV of the edge, that vertical distance falls to about 0.11 eV.", "The valence band comes within 0.02 eV of its top at the zone-boundary point k = (1, 0, −0.5) too.", "Holes, whose edge lies at Γ: 3.40 mₑ along b, 23.6 at 2° from the normal to the ab plane and 460 at 2° from a, with a harmonic mean of 8.86. Within the layers the mass runs from 3.40 mₑ along b to 36.1 along c, with a harmonic mean of 6.21. Their band comes within 0.02 eV of that edge at the zone-boundary point k = (1, 0, −0.5), where the gap counts as direct. Their density-of-states mass, with all bands and valleys, is 8.96 mₑ. At the edge's own wavevector, the next band of its spin lies 0.02 eV lower. Among the states within 0.1 eV of the edge, that vertical distance falls to zero.", "HSE06 puts a band edge in another valley, so the masses may differ from these."], "on_the_method": {"known_error": "We have no test on magnets or on bands as narrow as its electrons' and holes', whose masses depend strongly on the functional and the U, and whose real carriers often hop as small polarons."}}, "run_times": {"this_property": ["r²SCAN+U+rVV10 single point with band energies, 6 runs (46 atoms, 81 k-points, spin-polarised): from 4.1 min (bands at 124 k-points) to 10 min (bands at 160 k-points) on 16 vCPUs, summing to 40 min.", "BoltzTraP2, band interpolation and Boltzmann transport (46 atoms, 28 bands, 131 irreducible k-points): 5 s on 4 vCPUs (AMD EPYC).", "Together these used 11 vCPU-hours."]}}